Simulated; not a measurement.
{"formula": "Pd20Te7", "space_group": "R-3", "property": "pair of antisites", "of": {"defect": "Pd and Te on each other's sites", "charge": 0}, "method": {"name": "r²SCAN supercell, relaxed in a fixed cell", "program": "dft", "known_error": "It wasn't checked against measurement; in our tests larger cells changed it by up to 0.52 eV, and may change it by more where the two atoms aren't neighbours or leave their sites."}, "notes": ["An element's sites are numbered in the order in which the structure lists them.", "The values leave out spin–orbit coupling."], "values": {"energy_to_exchange_two_nearby_atoms_eV": null}, "structure": {"cell": {"a": 11.962, "c": 11.25}, "sites": [["Pd", "6c", 0, 0, 0.3787], ["Pd", "18f", -0.0037, 0.2263, 0.4543], ["Pd", "18f", 0.0342, 0.1719, 0.1803], ["Pd", "18f", 0.0543, 0.263, 0.9333], ["Te", "3a", 0, 0, 0], ["Te", "18f", 0.0335, 0.2315, 0.6858]], "relaxed_in": "r²SCAN", "starting_structure": "a calculated one from the Materials Project"}, "ground_state": {"method": "r²SCAN", "program": "dft", "energy_above_hull_meV_per_atom": 0, "magnetic_order": "none"}, "notes_on_the_results": {"notes": ["Its energy isn't settled. One Te lies 5.9 Å away, about as far as the supercell reaches, yet its bond to one Pd, which is 5.3 Å from the defect, goes from 2.80 to 3.12 Å. So the distortion may be that of the defect and its copies together, and a lone one's may differ. In a supercell of 54 atoms that repeats every 10.2 Å, the calculation gave 1.14 eV for the exchange of Pd3–Te1 (2.77 Å). A lone swap's energy in this crystal may be very different, so nothing here counts as a value. A learned potential (PET-OMat) gave DFT its first guess. Pd4–Te2 (2.67 Å) and Pd3–Te2 (2.85 Å) don't count, since on relaxing one of the two atoms goes back to its own site. But the exchange of Pd4–Te2 (2.67 Å) then leaves another defect, with an atom of Pd 2.3 Å from the nearest Pd site. That takes only about 0.8 eV, on the relaxation's k-points and with no further check, so the crystal may disorder more easily than its swap suggests."]}, "run_times": {"this_property": ["The learned potential PET-OMat, relaxations of a supercell with an antisite pair (54 atoms, 14 defect positions): 92 s on 16 vCPUs (AMD EPYC).", "r²SCAN relaxation in a fixed cell, 15 runs (54 atoms, 3×3×3 k-mesh): from 54 s (5 steps) to 5.2 min (14 steps) on 16 vCPUs (AMD EPYC), summing to 45 min.", "r²SCAN single point, 32 runs: from 41 s (27 atoms, 324 k-points) to 6.3 min (54 atoms, 162 k-points) on 16 vCPUs (AMD EPYC), summing to 90 min.", "r²SCAN single point (27 atoms, 54 k-points): 30 s on 4 vCPUs (AMD EPYC).", "Together these used 37 vCPU-hours.", "Its runs, timed or not, include those on the perfect crystal."]}}